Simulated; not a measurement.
{"property": "cleavage", "host": "IrSi", "host_structure": "MnP-type", "plane": "(1 0 1)", "series": ["The cleavage of MnP-type IrSi", "The cleavage of MnP-type crystals on (1 0 1)"], "definition": "The work of separation is the energy to part the crystal at a cut, per unit area, and so is the sum of the two new faces' energies. The rigid one moves the two sides apart with no atom relaxed, and the traction is its slope with the opening. The cut is the one with the lowest relaxed work that was found in the plane's own cell, and the lowest work also counts any wider cell that was searched. Griffith's toughness is the stress intensity at which a sharp mode-I crack on this plane releases the lowest work, by anisotropic elasticity in plane strain. It is given as a range over the directions of the crack's front. It leaves out lattice trapping and plastic flow, so a ductile metal's real toughness is far higher. The z axis is the plane's normal, so a slab's upper face is (1 0 1).", "method": "r²SCAN in VASP 6.6.1 (a patched build), on 32 atoms that are 16.6 Å thick, in a cell of 3.25 × 8.37 Å, with about 12.5 Å of vacuum once they're apart. The learned potential PET-MAD ranked 21 cuts of the plane's own cell, and searched the lowest for other forms, in 160 relaxations from shakes and bursts of heat. It searched 3 doubled cells likewise, for reconstructions and stepped cuts, in 1206 more. r²SCAN then relaxed the starts that are listed, and every value and structure here is DFT's. No atom was added or removed, and a reconstruction of a longer period would be missed. Proposed forms in which a layer peels off were left out, since in a metastable crystal they begin another phase. So were clean faces on which the search's heat or hard shakes had put an atom on another element's site, or sunk one metal below another, which takes diffusion. The slab's middle, with 8 of its atoms, was held as in the crystal. The rest was relaxed on 20 k-points, and the energy is on 48 k-points, with Methfessel–Paxton smearing of 0.2 eV and, where its faces differ, a dipole correction. A relaxation had that only if the slab has a gap and its two vacuum levels differ by over 1 eV. The closed cell has the same points in the plane, and its cut was opened by lengthening its third vector, with fewer points along that as it opens, which can move the curve's tail by up to 3% of the work. All values are from plane waves to 600 eV and the PAW datasets Ir_sv_GW and Si. Stresses were corrected for the basis's Pulay stress. Moments, parallel on each face, were tried on any d elements among the atoms that lose bonds. A magnetic state is given if it's over 4 meV lower, so where moments are just setting in, a traction can be too high by a few per cent of the peak. PBEsol, RPBE and r²SCAN+rVV10 repeated the key energies, and the traction at r²SCAN's peak, as single points on its structures, strained to their own lattices, but for r²SCAN+rVV10, which is on r²SCAN's. The other functionals had the starting moments of r²SCAN's magnetic states, and tried no others. Bader's charges are from critic2. Neighbours are listed out to 2.93 Å, or to 1.22 times the nearest one's distance if that is more, and gaps are those on the k-mesh. There is no spin–orbit coupling, zero-point motion or temperature.", "known_errors": "The main method missed its check against published measurements, most of them taken from abstracts or at second hand: Griffith's toughness was off by 64% (1.3 MPa√m) at the median of 12 measured planes of metallic crystals, and too low in 9, as plastic flow adds to the real one, and the order was right in 60% of the pairs whose measurements differ by over 30%. The plane of lowest toughness was one that is seen to cleave most readily in 36 of 47 crystals. In a sample of planes, a finer k-mesh or a thicker slab moved the work by under 1%, but by 3% where a face reconstructs deeply. Single points in a second code, our DFT code, on the same structures gave most works within 2%, and all within about 4%. With dispersion a slab still attracts its images: twice the vacuum raised such functionals' works by up to 0.013 J/m², which is 3% of a layered crystal's. A harder search of the wider cells was then added wherever a wider form competes, except in metallic elements, but such a plane may have a still lower one. The traction is that of the cut of the lowest rigid work, and on the learned potential another cut's peak is over 10% lower in 4% of planes.", "rigid_work_of_separation_J_per_m2": {"r2SCAN": 4.76, "PBEsol": 4.87, "RPBE": 3.98, "r2SCAN+rVV10": 5.37}, "relaxed_work_of_separation_J_per_m2": {"r2SCAN": 4.0, "PBEsol": 4.12, "RPBE": 3.3, "r2SCAN+rVV10": 4.6}, "agreement_on_the_lowest_work": "The methods span 1.3 J/m², or 32% of their mean size.", "peak_traction_GPa": {"r2SCAN": 36.6, "PBEsol": 36.6, "RPBE": 32.1, "r2SCAN+rVV10": 37.9}, "agreement_on_the_traction": "The methods span 5.8 GPa, or 16% of their mean size.", "opening_at_the_peak_r2SCAN_ang": 0.51, "Griffith_toughness_r2SCAN_MPa_sqrt_m": [1.07, 1.2], "stiffness_along_the_normal_r2SCAN_GPa": 416, "cut": {"bonds_broken_in_the_cell": "4 Ir–Si of 2.40 Å, 2 Ir–Si of 2.45 Å, 4 Si–Si of 2.70 Å, 2 Ir–Ir of 2.83 Å", "outermost_atoms": "1 Si on both faces", "gap_between_its_atomic_planes_ang": 0.98, "bonds_broken_per_nm2": 44.1, "rigid_work_per_broken_bond_r2SCAN_eV": 0.67}, "perfect_crystal_r2SCAN": {"space_group": "Pnma (62)", "conventional_cell_to_which_the_indices_refer": {"a_ang": 5.541, "b_ang": 3.25, "c_ang": 6.27}, "atoms": [{"element": "Si", "neighbours_ang": "2 Ir at 2.403, 2 Ir at 2.450, 2 Ir at 2.554, 2 Si at 2.704", "bader_charge_e": 1.3}, {"element": "Ir", "neighbours_ang": "2 Si at 2.403, 2 Si at 2.450, 2 Si at 2.554, 2 Ir at 2.826", "bader_charge_e": -1.3}]}, "rigid_opening_r2SCAN": {"columns": ["opening_ang", "energy_J_per_m2", "traction_GPa"], "rows": ["0 | 0.0 | 0.12", "0.15 | 0.181 | 21.7", "0.3 | 0.598 | 32.4", "0.45 | 1.119 | 36.3", "0.51 | 1.338 | 36.6", "0.6 | 1.666 | 36.1", "0.8 | 2.357 | 32.5", "1.05 | 3.089 | 25.5", "1.4 | 3.797 | 14.8", "1.9 | 4.291 | 6.62", "2.6 | 4.597 | 2.29", "3.6 | 4.722 | 0.55", "apart | 4.764 | –"]}, "starts_on_the_coarser_mesh_r2SCAN": [{"start": "the rigid cut", "work_J_per_m2": 4.4}, {"start": "the rigid cut", "cut": {"bonds_broken_in_the_cell": "4 Ir–Si of 2.40 Å, 2 Ir–Si of 2.44 Å, 2 Ir–Si of 2.45 Å, 4 Ir–Si of 2.55 Å, 2 Ir–Ir of 2.83 Å", "outermost_atoms": "1 Si on both faces", "shape": "the sides interlock by 1.51 Å"}, "work_J_per_m2": 7.75}, {"start": "the rigid cut", "cut": {"bonds_broken_in_the_cell": "2 Ir–Si of 2.44 Å, 4 Ir–Si of 2.55 Å, 2 Ir–Ir of 2.83 Å", "outermost_atoms": "2 Ir on both faces", "gap_between_its_atomic_planes_ang": 1.69}, "work_J_per_m2": 4.84}, {"start": "the potential's lowest", "work_J_per_m2": 4.0, "ended": "as the one given"}, {"start": "a shake of the best", "work_J_per_m2": 4.0}], "relaxed_slab_r2SCAN": {"work_function_eV": 5.22, "outermost_atoms_of_either_face": [{"element": "Si", "depth_ang": 0.0, "moved_outwards_ang": -0.43, "moved_sideways_ang": 1.73, "neighbours_ang": "1 Ir at 2.396, 2 Ir at 2.453, 1 Si at 2.583, 2 Ir at 2.637", "bader_charge_e": 0.93}, {"element": "Si", "depth_ang": 0.17, "moved_outwards_ang": -0.08, "moved_sideways_ang": 0.06, "neighbours_ang": "2 Ir at 2.390, 1 Ir at 2.465, 2 Ir at 2.517", "bader_charge_e": 1.04}, {"element": "Ir", "depth_ang": 0.33, "moved_outwards_ang": -0.04, "moved_sideways_ang": 0.05, "neighbours_ang": "1 Si at 2.379, 3 Si at 2.392, 1 Ir at 2.847", "bader_charge_e": -1.15}, {"element": "Ir", "depth_ang": 0.4, "moved_outwards_ang": -0.09, "moved_sideways_ang": 0.04, "neighbours_ang": "2 Si at 2.453, 1 Si at 2.465, 2 Si at 2.499, 1 Ir at 2.802, 2 Ir at 2.977", "bader_charge_e": -1.09}, {"element": "Ir", "depth_ang": 2.01, "moved_outwards_ang": -0.01, "moved_sideways_ang": 0.01, "neighbours_ang": "3 Si at 2.406, 1 Si at 2.431, 2 Si at 2.517, 1 Ir at 2.826, 1 Ir at 2.847", "bader_charge_e": -1.39}], "structure": {"cell_ang": [[3.25, 0.0, 0.0], [0.0, 8.368, 0.0], [0.0, 0.0, 28.1]], "atoms_ang": ["Si -2.438 -6.163 6.684", "Si -0.813 -2.044 6.853", "Ir -2.438 -3.789 7.011", "Ir -0.813 0.411 7.081", "Ir -2.438 -1.493 8.693", "Ir -0.813 2.697 8.702", "Si -2.438 0.902 8.914", "Si -2.438 4.546 9.390", "Si -0.813 -1.902 10.420", "Si -0.813 1.696 10.943", "Ir -2.438 -0.065 11.133", "Ir -0.813 4.136 11.116", "Ir -2.438 2.184 12.834", "Ir -0.813 6.379 12.846", "Si -2.438 4.620 13.048", "Si -2.438 8.210 13.571", "Si -0.813 1.767 14.555", "Si -0.813 5.358 15.079", "Ir -2.438 3.599 15.280", "Ir -0.813 7.794 15.292", "Ir -2.438 5.842 17.010", "Ir -0.813 10.043 16.993", "Si -2.438 8.282 17.183", "Si -2.438 11.880 17.706", "Si -0.813 5.432 18.736", "Si -0.813 9.076 19.212", "Ir -2.438 7.281 19.425", "Ir -0.813 11.471 19.433", "Ir -2.438 9.567 21.045", "Ir -0.813 13.767 21.115", "Si -2.438 12.022 21.273", "Si -0.813 16.141 21.442"]}}, "run_times": ["r²SCAN relaxation of the crystal, in VASP (8 atoms): 1,278 s on 32 vCPUs (AMD EPYC).", "a search of cuts and their faces on the learned potential PET-MAD (32 atoms): 404 s on 16 vCPUs (Intel Xeon).", "r²SCAN relaxation of a slab, in VASP, 4 runs (32 atoms): 867 to 2,030 s each on 32 vCPUs (AMD EPYC, Intel Xeon).", "r²SCAN trial of moments, in VASP (32 atoms): 667 s on 32 vCPUs (AMD EPYC).", "r²SCAN relaxation of a slab, from a shake, in VASP (32 atoms): 1,470 s on 32 vCPUs (Intel Xeon).", "r²SCAN single point of a slab, in VASP, 5 runs (32 atoms): 333 to 1,980 s each on 32 vCPUs (AMD EPYC, Intel Xeon).", "r²SCAN single point of the closed cell, in VASP (32 atoms): 528 s on 32 vCPUs (AMD EPYC).", "r²SCAN single point of a partly opened cut, in VASP, 11 runs (32 atoms): 432 to 1,233 s each on 32 vCPUs (AMD EPYC, Intel Xeon).", "PBEsol relaxation of the crystal, in VASP (8 atoms): 227 s on 32 vCPUs (AMD EPYC).", "PBEsol single point of the closed cell, in VASP (32 atoms): 365 s on 32 vCPUs (AMD EPYC).", "PBEsol single point of a slab, in VASP, 2 runs (32 atoms): 429 to 1,428 s each on 32 vCPUs (AMD EPYC).", "PBEsol single point of a partly opened cut, in VASP (32 atoms): 441 s on 32 vCPUs (AMD EPYC).", "RPBE relaxation of the crystal, in VASP (8 atoms): 196 s on 32 vCPUs (AMD EPYC).", "RPBE single point of the closed cell, in VASP (32 atoms): 269 s on 32 vCPUs (AMD EPYC).", "RPBE single point of a slab, in VASP, 2 runs (32 atoms): 367 to 577 s each on 32 vCPUs (AMD EPYC).", "RPBE single point of a partly opened cut, in VASP (32 atoms): 256 s on 32 vCPUs (Intel Xeon).", "r²SCAN+rVV10 single point of the closed cell, in VASP (32 atoms): 422 s on 32 vCPUs (AMD EPYC).", "r²SCAN+rVV10 single point of a slab, in VASP, 2 runs (32 atoms): 718 to 998 s each on 32 vCPUs (AMD EPYC).", "r²SCAN+rVV10 single point of a partly opened cut, in VASP (32 atoms): 865 s on 32 vCPUs (AMD EPYC).", "a search of faces in a wider cell on the learned potential PET-MAD, 6 runs (64 atoms): 803 to 2,221 s each on 16 vCPUs (AMD EPYC).", "r²SCAN phonons and stiffness of the unstrained crystal, in VASP (32 atoms): 8,382 s on 32 vCPUs (AMD EPYC)."]}